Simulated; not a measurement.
{"formula": "Y2MgRu2", "space_group": "Immm", "property": "altermagnetism and spin splitting", "method": {"name": "r²SCAN", "program": "dft", "known_error": "Its classing of a given order agreed with a second analysis for all 137 antiferromagnets in our tests, so it is as sure as the calculated order and structure."}, "notes": ["In the calculated order, spins are parallel out to 3.27 Å, and opposed in all of the Ru–Ru pairs at 4.41 Å and in half at 4.74 Å. The real crystal's pattern can be another."], "caution": "The crystal's structure or ground state is in some doubt; see the notes after the results.", "values": {"is_altermagnet": false, "largest_spin_moment_within_a_sphere_μB": 0.42}, "structure": {"cell": {"a": 4.411, "b": 5.725, "c": 8.354}, "sites": [["Y", "4i", 0, 0, 0.2944], ["Mg", "2b", 0, 0.5, 0.5], ["Ru", "4g", 0, 0.2858, 0]], "relaxed_in": "r²SCAN", "starting_structure": "a calculated one from the Alexandria database"}, "ground_state": {"method": "r²SCAN", "program": "dft", "energy_above_hull_meV_per_atom": 20, "magnetic_order": "antiferromagnetic", "kind_of_order_is_decided_in_this_method": false}, "notes_on_the_results": {"notes": ["It isn't an altermagnet, since a translation takes one spin's atoms to the other's, which makes the two spins' bands the same at every k-point. None of the orders that were searched is one.", "The remaining notes are on the crystal's structure and ground state.", "The magnetic order is undecided, since the lowest states are too close to rank with confidence. DFT often gives a metal weak moments that the real one lacks, so this one's may not be real.", "The ground state leaves out spin–orbit coupling, which is strong on Ru, and can change or remove the moments, and with them the order and any gap."]}}